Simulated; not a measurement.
{"formula": "NaLiTl2Te2", "space_group": "Ibam", "property": "electric field gradients and quadrupole couplings", "method": {"name": "r²SCAN+rVV10", "program": "dft", "known_error": "In our tests on 74 crystals, 83 quadrupole couplings of various elements lay typically 10% from the measured ones, and within 25% four times in five, though small ones can be far off."}, "notes": ["The gradients are for atoms at rest. Vzz is the tensor's principal value of largest size. A coupling is the size of eQVzz/h, for the isotope's tabulated quadrupole moment Q (Stone, IAEA, INDC(NDS)-0833, 2021).", "Spin–orbit coupling is left out, which can move the gradients at and beside Tl and Te. In our tests it moved some heavy elements' by next to nothing, and Bi's in Bi₂Se₃ by over half.", "We haven't compared a gradient at Tl with measurement, so the known error doesn't cover it.", "The remaining notes are on the crystal's structure and ground state.", "The gap in r²SCAN+rVV10 is typically 20 to 30% too narrow, by our tests.", "With spin–orbit coupling a gap in r²SCAN+rVV10 is usually too narrow, so it needn't be nearer the real one than the gap without."], "caution": "Some of these results are doubtful; see the notes after them.", "values": {"sites": {"Na": {"Vzz_1e21_V_per_m2": -0.31, "asymmetry": 0.4, "Vzz_axis": "along a", "isotope": "23Na", "quadrupole_coupling_size_MHz": 0.771, "highest_NQR_line_MHz": 0.396}, "Li": {"Vzz_1e21_V_per_m2": -0.017, "asymmetry": 0.99, "isotope": "7Li", "quadrupole_coupling_size_MHz": 0.017, "highest_NQR_line_MHz": 0.01}, "Tl": {"Vzz_1e21_V_per_m2": -10.3, "asymmetry": 0.1}, "Te": {"Vzz_1e21_V_per_m2": 5.02, "asymmetry": 0.06}}}, "structure": {"cell": {"a": 7.018, "b": 14.722, "c": 6.96}, "sites": [["Na", "4a", 0, 0, 0.25], ["Li", "4b", 0.5, 0, 0.25], ["Tl", "8j", 0.2518, 0.3314, 0], ["Te", "8j", 0.224, 0.6121, 0]], "relaxed_in": "r²SCAN+rVV10", "starting_structure": "a calculated one from the Alexandria database"}, "ground_state": {"method": "r²SCAN+rVV10", "program": "dft", "energy_above_hull_meV_per_atom": 51, "magnetic_order": "none"}, "notes_on_the_results": {"notes": ["Where the asymmetry is near 1, Vzz's sign and axis say little."]}, "run_times": {"this_property": ["r²SCAN+rVV10 single point with electric field gradients (12 atoms, 120 k-points): 26 s on 4 vCPUs (Intel Xeon)."]}}